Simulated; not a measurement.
{"formula": "CaIrSi2", "space_group": "Cmcm", "property": "relaxed structure and formation energy", "method": {"name": "r²SCAN", "program": "dft", "known_error": "On alloys and other crystals with few anions or none in our tests, it missed measured formation enthalpies by 0.05 eV per atom and volumes by 1.5% on average. Its competing phases and elements may have used any of our builds. Put on one zero, their energies agreed within 0.13 meV per atom in nine of ten, but about one magnetic run in fifty ended in another state."}, "notes": ["A learned potential took the relaxation's first steps, and DFT finished it. No distortion of lower symmetry was looked for, except any that an order of spins or orbitals brings, so the crystal may be unstable against one.", "The values with spin–orbit coupling rest on a further run, with no atom moved. All the others leave it out.", "The hull is built from a list of measured and predicted phases of these elements, in the same method. Most of those were relaxed by a learned potential and then loosely by DFT, which in a few left the potential's cell as it was.", "In our tests the cohesive energies of 22 transition metals missed by 0.4 eV per atom on average, and a compound carries its elements' errors in proportion.", "The states at the Fermi level are averaged over about 0.1 eV.", "The formation energy is relative to fcc Ca, fcc Ir and diamond Si."], "structure": {"cell": {"a": 3.989, "b": 10.813, "c": 6.76}, "sites": [["Ca", "4c", 0, 0.0604, 0.25], ["Ir", "4c", 0, 0.7875, 0.25], ["Si", "8f", 0, 0.3331, 0.0538]], "relaxed_in": "r²SCAN", "before_relaxation": {"source": "a calculated one from the Alexandria database", "space_group": "Cmcm", "cell": {"a": 4.018, "b": 10.801, "c": 6.798}, "sites": [["Ca", "4c", 0, 0.062, 0.25], ["Ir", "4c", 0, 0.7883, 0.25], ["Si", "8f", 0, 0.3355, 0.0531]]}}, "values": {"formation_energy_eV_per_atom": -0.745, "energy_above_hull_meV_per_atom": 75, "cohesive_energy_eV_per_atom": 5.38, "band_gap_eV": 0.0, "states_at_fermi_level_per_eV_per_atom": 0.33, "unenhanced_sommerfeld_coefficient_mJ_per_K2_per_mol_of_atoms": 0.77, "density_g_per_cm3": 6.57, "volume_Å3_per_atom": 18.22, "magnetic_order": "none", "formation_energy_with_spin_orbit_eV_per_atom": -0.739, "band_gap_with_spin_orbit_eV": 0.0, "states_at_fermi_level_with_spin_orbit_per_eV_per_atom": 0.33, "dimensions_of_bonding": 3, "is_polar": false, "nearest_neighbours_Å": {"Ir–Si": 2.43, "Ca–Ir": 2.95}, "neighbours": {"Ca": "3 Ir (1 at 2.95 and 2 at 3.16 Å), 10 Si (4 at 3.09, 2 at 3.23 and 4 at 3.43 Å) and 2 Ca at 3.62 Å", "Ir": "6 Si (2 at 2.43 and 4 at 2.45 Å) and 3 Ca (1 at 2.95 and 2 at 3.16 Å)", "Si": "3 Ir (1 at 2.43 and 2 at 2.45 Å), 3 Si (1 at 2.65 and 2 at 2.78 Å) and 5 Ca (2 at 3.09, 1 at 3.23 and 2 at 3.43 Å)"}, "shortest_distances_of_other_pairs_Å": {"Ir–Ir": 3.99}, "lowest_mixture_of_other_formulas": [{"formula": "Ca2Ir3Si5", "space_group": "C2/c", "share_of_atoms": 0.833, "formation_energy_eV_per_atom": -0.862, "structure_is_from": "Alexandria"}, {"formula": "CaSi", "space_group": "Cmcm", "share_of_atoms": 0.167, "formation_energy_eV_per_atom": -0.609, "structure_is_from": "the Materials Project"}], "energy_above_that_mixture_meV_per_atom": 75}, "notes_on_the_results": {"notes": ["Another structure of this formula, one from OQMD in space group Cmcm too but with its atoms arranged differently, lies 56 meV per atom below the crystal. That structure has a formation energy of −0.801 eV per atom and 18.3 Å³ per atom, and is listed with 8 atoms in its primitive cell. On its own mesh of k-points, that structure's gap is zero in r²SCAN.", "The relaxed crystal is itself among the listed phases, one built by analogy with a form of CaIrSn₂.", "No moments survive from a start with parallel spins."]}, "run_times": {"relaxation_and_ground_state": ["The learned potential PET-MAD, first guess at the structure, which DFT may not use (8 atoms): 11 s on 4 vCPUs (AMD EPYC).", "r²SCAN single point, 4 runs (8 atoms): from 5 s (240 k-points, light settings) to 12 s (72 k-points, spin-polarised) on 4 vCPUs, summing to 32 s.", "r²SCAN relaxation, 2 runs (8 atoms): 4 s (300 k-points, 5 steps) and 19 s (600 k-points, 6 steps) on 16 vCPUs (AMD EPYC).", "r²SCAN single point with band energies (8 atoms, 300 k-points, bands at 244 k-points): 14 s on 16 vCPUs (Intel Xeon).", "r²SCAN single point with density of states (8 atoms, 144 k-points, 1,152-point k-mesh for the density of states): 20 s on 4 vCPUs (Intel Xeon).", "r²SCAN+SOC single point with density of states (8 atoms, 144 k-points, 1,152-point k-mesh for the density of states): 11 s on 16 vCPUs (AMD EPYC).", "Together these used 17 vCPU-minutes."]}}